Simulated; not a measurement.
{"formula": "Ba2Cu3MgF14", "space_group": "P-1", "property": "band gap and magnetic moments under pressure", "method": {"name": "r²SCAN, from cells of slightly less and more volume with the shape and atoms relaxed, at 0 K", "program": "dft", "known_error": "In our tests of r²SCAN on nine mostly stiff crystals without moments, the gap's dE/d ln V was on average 1.0 eV from the measured one and its dE/dP 7 meV per GPa, though a soft crystal's error per GPa can be many times that, and those tests say nothing of a magnet's slopes."}, "notes": ["The remaining notes are on the crystal's structure and ground state.", "r²SCAN can choose the wrong magnetic order, or give one to a crystal that really has none."], "caution": "Some of these results are doubtful; see the notes after them.", "structure": {"cell": {"a": 5.192, "b": 7.256, "c": 14.286, "alpha": 91.52, "beta": 89.59, "gamma": 110.06}, "sites": [["Ba", "2i", 0.2489, 0.6177, 0.3792], ["Ba", "2i", 0.369, 0.6234, 0.8808], ["Cu", "1a", 0, 0, 0], ["Cu", "1b", 0, 0, 0.5], ["Cu", "2i", 0.3718, 0.7656, 0.1273], ["Cu", "2i", 0.3924, 0.77, 0.6267], ["Mg", "2i", 0.0539, 0.9865, 0.7496], ["F", "2i", 0.0103, 0.9009, 0.377], ["F", "2i", 0.0818, 0.7787, 0.2087], ["F", "2i", 0.0913, 0.7546, 0.5449], ["F", "2i", 0.1073, 0.1116, 0.1217], ["F", "2i", 0.1258, 0.6889, 0.7243], ["F", "2i", 0.1751, 0.5091, 0.0857], ["F", "2i", 0.2332, 0.8514, 0.0192], ["F", "2i", 0.3204, 0.2285, 0.2898], ["F", "2i", 0.3232, 0.5071, 0.5904], ["F", "2i", 0.3395, 0.2531, 0.9534], ["F", "2i", 0.3797, 0.1588, 0.4816], ["F", "2i", 0.391, 0.9868, 0.8359], ["F", "2i", 0.4109, 0.0232, 0.661], ["F", "2i", 0.4733, 0.3391, 0.777]], "relaxed_in": "r²SCAN", "starting_structure": "a calculated one from the Materials Project"}, "values": {"gap_slope_with_pressure_meV_per_GPa": -11.7, "gap_slope_with_log_volume_eV": 0.78, "least_direct_gap_slope_with_log_volume_eV": 0.78, "log_moment_slope_with_log_volume": 0.02, "hydrostatic_bulk_modulus_GPa": 66.4}, "ground_state": {"method": "r²SCAN", "program": "dft", "energy_above_hull_meV_per_atom": 26, "band_gap_eV": 0.4, "magnetic_order": "antiferromagnetic"}, "notes_on_the_results": {"notes": ["With 1% less and more volume (steps of 0.01 in ln V), and the shape and atoms relaxed, in the same magnetic order, the pressure changes by +0.69 and −0.64 GPa, which is a bulk modulus of 66.4 GPa. Each 1% of volume changes a by 0.21%, b by 0.34% and c by 0.30%, and the angles too.", "The r²SCAN gap changes by −6 meV when squeezed and by +9 meV when stretched, so dE/d ln V is 0.78 eV and dE/dP is −11.7 meV per GPa.", "The gap stays direct, so the least direct gap has nearly the same slope.", "The integral of the spin density's size, which is 0.25 μB per atom, changes by −0.02% when squeezed and by +0.01% when stretched, so d ln m/d ln V is 0.02.", "A slope of under 1 eV in the volume is within the method's error, so even its sign is unsure.", "The remaining notes are on the crystal's structure and ground state.", "Started from a learned potential's guess instead, DFT relaxes the crystal into another form, with space group C2/c and 12.91 Å³ per atom, which is 5 meV per atom lower, and which the energy above the hull doesn't count.", "Without a U, the gap in r²SCAN of a compound with moments on an open d shell can be several times too narrow."]}, "run_times": {"this_property": ["r²SCAN relaxation in a fixed cell, 11 runs (80 atoms, 48 k-points, spin-polarised): from 2.0 min (4 steps) to 12 min (5 steps) on 16 vCPUs, summing to 68 min.", "r²SCAN single point with band energies, 3 runs (80 atoms, 48 k-points, bands at 46 k-points, spin-polarised): 5.9 to 7.0 min each on 16 vCPUs (Intel Xeon), summing to 19 min.", "Together these used 23 vCPU-hours."]}}